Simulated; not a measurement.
{"formula": "GaOBr", "space_group": "Pca2_1", "property": "spin–orbit splittings at the band edges", "method": {"name": "r²SCAN with spin–orbit coupling", "program": "dft", "known_error": "In our tests on 11 semiconductors with no atom heavier than tellurium, r²SCAN's split-off energies were typically 5% under the measured ones (in Carrier and Wei, arXiv:cond-mat/0403409), while its gaps are usually too narrow, and its spin splittings have had only one test against measurement (Sakano et al., arXiv:1205.3005)."}, "notes": ["The bands, and so the gap, were made self-consistent with spin–orbit coupling, with no atom moved.", "The remaining notes are on the crystal's structure and ground state.", "The gap in r²SCAN+rVV10 is typically 20 to 30% too narrow, by our tests."], "caution": "The crystal's structure or ground state is in some doubt; see the notes after the results.", "values": {"r²SCAN_gap_without_the_coupling_eV": 2.51, "r²SCAN_gap_with_the_coupling_eV": 2.42, "valence_top_at": "Γ", "conduction_bottom_at": "Γ", "valence_spin_splitting_meV": 0, "valence_spin_splitting_coefficient_α_eV_Å": 0.09, "conduction_spin_splitting_meV": 0, "conduction_spin_splitting_coefficient_α_eV_Å": 0.06}, "structure": {"cell": {"a": 5.708, "b": 8.718, "c": 5.087}, "sites": [["Ga", "4a", 0.0851, 0.0992, 0], ["O", "4a", 0.1278, 0.0395, 0.3475], ["Br", "4a", 0.0071, 0.6585, 0.3888]], "relaxed_in": "r²SCAN+rVV10", "starting_structure": "a calculated one, made by putting other elements into a structure from the Materials Project or the Crystallography Open Database and relaxing it with the learned potential PET-OMat"}, "ground_state": {"method": "r²SCAN+rVV10", "program": "dft", "energy_above_hull_meV_per_atom": 5, "magnetic_order": "none"}, "notes_on_the_results": {"notes": ["Without the coupling, neither edge is a threefold level that lies clear of the other bands, so no split-off energy is given.", "Spins at the valence edge: the band's two branches lie within 1 meV of each other. Near Γ they part by 2αk, with a linear coefficient α of 0.09 eV Å along [1 0 0] and next to nothing across it. The spins keep mostly to one axis, along [0 1 0]. Their component along it makes up 100% of their squared length, with each direction of k weighted by its splitting squared. Rashba's pattern makes up 46% of the spins' squared length, with the same weights.", "Spins at the conduction edge: the band's two branches lie within 1 meV of each other. Near Γ they part by 2αk, with a linear coefficient α of 0.06 eV Å along [0 1 0], under 0.05 along [1 0 0], and next to nothing at right angles to both. The spins circle round the point at right angles to k, in Rashba's pattern. Their component along any one axis makes up at most 66% of their squared length, with each direction of k weighted by its splitting squared. Rashba's pattern makes up 98% of the spins' squared length, with the same weights.", "The remaining notes are on the crystal's structure and ground state.", "Learned potentials relaxed some other structures of this formula and put them higher, and DFT didn't calculate them, so one may still be lower."]}, "run_times": {"this_property": ["r²SCAN single point, 2 runs (12 atoms): 12 s (36 k-points) and 37 s (150 k-points) on 4 vCPUs (Intel Xeon).", "r²SCAN single point with band energies, 2 runs (12 atoms, 36 k-points): 8 s (bands at 4 k-points) and 38 s (bands at 70 k-points) on 4 vCPUs (Intel Xeon).", "r²SCAN+SOC single point with band energies (12 atoms, 36 k-points, with a search for the band edges over many further k-points): 75 s on 16 vCPUs (Intel Xeon).", "Together these used 26 vCPU-minutes."]}}